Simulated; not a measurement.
{"formula": "C14H13N3O8", "space_group": "P-1", "property": "effective masses", "method": {"name": "r²SCAN+rVV10 without spin–orbit coupling or phonons, as the bare bands' conductivity masses, averaged over each edge's carriers at 300 K", "program": "The DFT code and BoltzTraP2 26.3.1"}, "notes": ["A carrier's mass is the harmonic mean over directions.", "The distance to the next band is the least at one k-point, among the states within 0.1 eV of the edge.", "Values are capped at 50 mₑ. A heavier mass is only rough, and the interpolation's noise can make it far too light.", "Coordinates of k are in the reciprocal axes of the conventional cell."], "caution": "The crystal's structure or ground state is in some doubt; see the notes after the results.", "structure": {"cell": {"a": 6.664, "b": 7.973, "c": 13.224, "alpha": 75.32, "beta": 89.46, "gamma": 78.51}, "sites": [["C", "2i", 0.023, 0.0067, 0.1681], ["C", "2i", 0.04, 0.4523, 0.33], ["C", "2i", 0.0459, 0.0615, 0.7337], ["C", "2i", 0.0398, 0.5446, 0.7682], ["C", "2i", 0.0532, 0.9455, 0.3574], ["C", "2i", 0.057, 0.5245, 0.1426], ["C", "2i", 0.1951, 0.0823, 0.1583], ["C", "2i", 0.219, 0.5178, 0.3356], ["C", "2i", 0.2229, 0.0217, 0.3492], ["C", "2i", 0.2354, 0.5893, 0.1487], ["C", "2i", 0.2679, 0.1489, 0.0556], ["C", "2i", 0.2955, 0.0907, 0.2509], ["C", "2i", 0.3175, 0.5864, 0.2464], ["C", "2i", 0.3232, 0.6542, 0.0474], ["H", "2i", -0.0055, 0.526, 0.0674], ["H", "2i", 0.0027, 0.1108, 0.567], ["H", "2i", 0.058, 0.9985, 0.9011], ["H", "2i", 0.1654, 0.669, 0.5889], ["H", "2i", 0.1849, 0.1409, 0.9868], ["H", "2i", 0.2024, 0.484, 0.4846], ["H", "2i", 0.2349, 0.623, 0.8416], ["H", "2i", 0.3041, 0.0262, 0.4187], ["H", "2i", 0.4022, 0.7708, 0.6388], ["H", "2i", 0.4549, 0.6348, 0.2564], ["H", "2i", 0.4638, 0.6833, 0.5487], ["H", "2i", 0.4386, 0.2631, 0.8878], ["H", "2i", 0.49, 0.2037, 0.1698], ["O", "2i", 0.0451, 0.6126, 0.58], ["O", "2i", 0.2103, 0.6115, 0.7706], ["O", "2i", 0.2447, 0.6473, 0.9645], ["O", "2i", 0.2779, 0.2112, 0.6397], ["O", "2i", 0.3016, 0.5094, 0.431], ["O", "2i", 0.3026, 0.1485, 0.8091], ["O", "2i", 0.3543, 0.765, 0.571], ["O", "2i", 0.4589, 0.1646, 0.2461], ["N", "2i", 0.2185, 0.1459, 0.7261], ["N", "2i", 0.4299, 0.2156, 0.0481], ["N", "2i", 0.4942, 0.7249, 0.046]], "relaxed_in": "r²SCAN+rVV10", "starting_structure": "a measured one from the Crystallography Open Database"}, "values": {"electron_mass_mₑ": 5.8, "electron_masses_by_direction_mₑ": {"along a": 2.0, "at 21° from [01−1]": "over 50", "at 11° from [011]": "over 50"}, "electron_density_of_states_mass_mₑ": 9.2, "effective_density_of_conduction_states_at_300_K_per_cm3": 7e+20, "conduction_bottom_at": "zone-boundary point k = (0, 0, 0.5)", "distance_to_the_next_conduction_band_eV": 0.0, "hole_mass_mₑ": 5.0, "hole_masses_by_direction_mₑ": {"at 27° from [110]": 3.0, "at 5° from [1−1−1]": 5.0, "at 27° from [1−11]": 14}, "hole_density_of_states_mass_mₑ": 4.7, "effective_density_of_valence_states_at_300_K_per_cm3": 2.5e+20, "valence_top_at": "zone-boundary point k = (0, 0.5, 0)", "distance_to_the_next_valence_band_eV": 0.07}, "ground_state": {"method": "r²SCAN+rVV10", "program": "dft", "energy_above_hull_meV_per_atom": 308, "magnetic_order": "none"}, "notes_on_the_results": {"notes": ["Electrons, whose edge lies at the zone-boundary point k = (0, 0, 0.5): 2.02 mₑ along a, 75 at 21° from [01−1] and 97 at 11° from [011], with a harmonic mean of 5.78. Their density-of-states mass, with all bands and valleys, is 9.22 mₑ. At the edge's own wavevector, the next band lies 0.05 eV higher. Among the states within 0.1 eV of the edge, that vertical distance falls to zero.", "The remaining notes are on the crystal's structure and ground state.", "Its volume ends 5% smaller than in the measured structure from which it began. The calculation leaves out thermal and zero-point expansion.", "In our tests on crystals of molecules, so narrow a gap in r²SCAN+rVV10 was typically 25 to 40% narrower than HSE06's, which may itself be too narrow."], "on_the_method": {"known_error": "We have no test on crystals of molecules or on bands as narrow as its electrons' and holes', whose masses depend strongly on the functional, and whose real carriers often hop as small polarons."}}, "run_times": {"this_property": ["r²SCAN+rVV10 single point with band energies, 4 runs (76 atoms, 18 k-points): from 33 s (bands at 291 k-points) to 99 s (bands at 320 k-points) on 16 vCPUs, summing to 4.2 min.", "BoltzTraP2, band interpolation and Boltzmann transport (76 atoms, 6 bands, 306 irreducible k-points): 3 s on 4 vCPUs (AMD EPYC).", "Together these used 67 vCPU-minutes."]}}